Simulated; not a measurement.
{"formula": "CsTiP2S8", "space_group": "Cc", "property": "refractive index and optical absorption", "method": {"name": "r²SCAN+rVV10 by independent particles, moved to HSE06's gap, without excitons, local fields, phonons or spin–orbit coupling", "program": "dft", "known_error": "In our tests on 54 crystals with direct gaps over 1.2 eV, it missed the refractive index measured below the gap by 3% on average, while Abbe numbers were about a quarter too high, and absorption near the edge was often only half the measured."}, "notes": ["The onsets share the error of HSE06's gap. In our tests on 150 semiconductors to which it gave 1 to 4 eV, HSE06 missed the measured gap by 0.3 eV on average, and was up to about 1 eV too narrow in ionic ones.", "The remaining notes are on the crystal's structure and ground state.", "The gap in r²SCAN+rVV10 is typically 20 to 30% too narrow, by our tests."], "structure": {"cell": {"a": 22.011, "b": 6.903, "c": 17.126, "beta": 98.38}, "sites": [["Cs", "4a", 0, 0.2048, 0], ["Cs", "4a", 0.1597, 0.2622, 0.7347], ["Ti", "4a", 0.2638, 0.3773, 0.0048], ["Ti", "4a", 0.4158, 0.1554, 0.7478], ["P", "4a", 0.0513, 0.2308, 0.2484], ["P", "4a", 0.1449, 0.364, 0.4936], ["P", "4a", 0.3353, 0.3244, 0.8655], ["P", "4a", 0.3433, 0.1503, 0.1405], ["S", "4a", 0.0172, 0.4919, 0.2792], ["S", "4a", 0.0706, 0.3046, 0.5392], ["S", "4a", 0.0758, 0.0608, 0.3536], ["S", "4a", 0.1182, 0.2435, 0.1851], ["S", "4a", 0.1531, 0.3592, 0.9523], ["S", "4a", 0.1595, 0.1607, 0.4022], ["S", "4a", 0.2302, 0.3241, 0.5584], ["S", "4a", 0.2501, 0.1579, 0.1106], ["S", "4a", 0.2774, 0.1306, 0.9066], ["S", "4a", 0.3171, 0.4208, 0.4181], ["S", "4a", 0.3223, 0.3463, 0.7457], ["S", "4a", 0.3679, 0.3763, 0.0758], ["S", "4a", 0.3718, 0.162, 0.2591], ["S", "4a", 0.381, 0.1026, 0.6082], ["S", "4a", 0.4237, 0.2242, 0.8886], ["S", "4a", 0.4752, 0.4263, 0.7047]], "relaxed_in": "r²SCAN+rVV10", "starting_structure": "a measured one from the Crystallography Open Database"}, "values": {"refractive_index_at_long_wavelengths": 2.28, "electronic_permittivity": 5.19, "refractive_index_at_589_nm": 2.5, "refractive_index_at_589_nm_by_polarisation": {"along b": 2.42, "along c": 2.49, "perpendicular to the bc plane": 2.58}, "birefringence_at_long_wavelengths": 0.127, "birefringence_at_589_nm": 0.161, "abbe_number": null, "onset_of_direct_absorption_at_1_per_μm_eV": 2.45, "onset_above_band_gap_eV": 0.02, "onset_of_direct_absorption_at_10_per_μm_eV": 2.74, "direct_absorption_at_589_nm_per_μm": 0, "efficiency_of_an_ideal_solar_cell_0.5_μm_thick_by_direct_absorption_percent": 13.4}, "ground_state": {"method": "r²SCAN+rVV10", "program": "dft", "energy_above_hull_meV_per_atom": 0, "magnetic_order": "none"}, "notes_on_the_results": {"notes": ["Every transition is moved up by 0.80 eV, which makes the least direct gap 2.43 eV, as in HSE06. That is also its band gap.", "The transition across r²SCAN+rVV10's least direct gap, at Γ, is weak: its Kane energy 2|p|²/m is 0.12 eV, as a mean over polarisations. That is summed over the 2 transitions within about 0.03 eV of the lowest. The first transition at that point whose mean Kane energy is 1 eV or more lies 2.24 eV higher.", "The polarisations' onsets lie close together: their spread, from where one reaches 1 per μm to where all do, is 0.03 eV.", "Up to 9 eV, the mean ε₂, smoothed by 0.1 eV, has peaks of 4.1 at 3.1 eV and 5.5 at 6.1 eV.", "The mean index rises by 0.3393 from 656 to 486 nm, for an Abbe number of 4.4, which doesn't count, since the crystal absorbs at or near those wavelengths.", "Sunlight (AM1.5G) offers 7.1 mA/cm² above the band gap of 2.43 eV, of which a film 500 nm thick on a mirror, with no reflection at its front, absorbs 6.8. With only the radiative loss of a perfect absorber with that gap, a film's efficiency would be 13.4%."]}, "run_times": {"this_property": ["HSE06 single point with band energies (48 atoms, 5 k-points, bands at 5 k-points): 88 s on 32 vCPUs (AMD EPYC).", "r²SCAN+rVV10 single point with independent-particle optics (48 atoms, 16 k-points, 407 bands, k·p interpolation between the k-points): 1.9 min on 16 vCPUs (AMD EPYC).", "r²SCAN+rVV10 single point with independent-particle optics (48 atoms, 16 k-points, 1 k-point for the optics, 105 empty bands): 1.9 min on 16 vCPUs (AMD EPYC).", "Together these used 1.8 vCPU-hours."]}}